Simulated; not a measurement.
{"formula": "Y2AgAu", "space_group": "P4/mmm", "property": "electric field gradients and quadrupole couplings", "method": {"name": "r²SCAN", "program": "dft", "known_error": "These runs use's own PAW data, which differ from the ground state's."}, "notes": ["The gradients are for atoms at rest. Vzz is the tensor's principal value of largest size. A coupling is the size of eQVzz/h, for the isotope's tabulated quadrupole moment Q (Stone, IAEA, INDC(NDS)-0833, 2021).", "Spin–orbit coupling is left out, which can move the gradients at and beside Au. In our tests it moved some heavy elements' by next to nothing, and Bi's in Bi₂Se₃ by over half."], "caution": "Some of these results are doubtful; see the notes after them.", "values": {"sites": {"Y": {"Vzz_1e21_V_per_m2": 1.24, "asymmetry": 0.96}, "Ag": {"Vzz_1e21_V_per_m2": -1.92, "asymmetry": 0.0}, "Au": {"Vzz_1e21_V_per_m2": 5.48, "asymmetry": 0.0, "Vzz_axis": "along c", "isotope": "197Au", "quadrupole_coupling_size_MHz": 72.5, "highest_NQR_line_MHz": 36.2}}}, "structure": {"cell": {"a": 5.091, "c": 3.603}, "sites": [["Y", "2e", 0, 0.5, 0.5], ["Ag", "1a", 0, 0, 0], ["Au", "1c", 0.5, 0.5, 0]], "relaxed_in": "r²SCAN", "starting_structure": "a calculated one from the Alexandria database"}, "ground_state": {"method": "r²SCAN", "program": "dft", "energy_above_hull_meV_per_atom": 12, "magnetic_order": "none"}, "notes_on_the_results": {"notes": ["By Löwdin's projections in the DFT code, Au's d orbitals hold 9.59 electrons, and dxy + dx²−y² − (dxz + dyz)/2 − dz² is 0.00, with z along the axis of Vzz. These counts move charge from anions to cations, so they compare only between sites with like neighbours, and to about 0.03 electron. A positive imbalance makes Vzz more positive, but uneven p orbitals, which aren't counted, often outweigh it.", "The gradient at Au is less sure than the known error says. Those of linear gold(I) were 11 to 38% too small, and those of square-planar gold(III) up to 1.9 mm/s off, most of all where the measured one is near zero.", "At Y and Ag, a coarser mesh of k-points may change the gradient by up to a quarter, or by 0.04 × 10²¹ V/m² where it is small.", "Where the asymmetry is near 1, Vzz's sign and axis say little."]}, "run_times": {"this_property": ["r²SCAN single point with electric field gradients (4 atoms, 10,752 k-points): 1.8 min on 4 vCPUs (Intel Xeon).", "r²SCAN single point with electric field gradients on a coarser k-mesh as a check (4 atoms, 4,096 k-points): 41 s on 4 vCPUs (Intel Xeon).", "r²SCAN single point (4 atoms, 2,304 k-points): 31 s on 4 vCPUs (Intel Xeon).", "Together these used 12 vCPU-minutes."]}}